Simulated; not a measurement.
{"formula": "RbAcRhO3", "space_group": "C2/m", "property": "altermagnetism and spin splitting", "method": {"name": "r²SCAN", "program": "dft", "known_error": "Its classing of a given order agreed with a second analysis for all 137 antiferromagnets in our tests, so it is as sure as the calculated order and structure."}, "notes": ["These values belong to the calculated collinear order, which may well not be the real one, and another order would have others.", "In the calculated order, spins are opposed in all of the Rh–Rh pairs at 3.47 Å and in none at 3.93 Å. The real crystal's pattern can be another.", "The values leave out spin–orbit coupling.", "The remaining notes are on the crystal's structure and ground state.", "Without a U, r²SCAN can turn an insulating oxide or halide with moments into a metal.", "The magnetic orders were compared without spin–orbit coupling, which is strong on Rh, and can change which is lowest.", "r²SCAN can give a metal moments that are too large, or that the real one lacks, and can choose the wrong order."], "values": {"is_altermagnet": false, "largest_spin_moment_within_a_sphere_μB": 0.56}, "structure": {"cell": {"a": 13.939, "b": 3.932, "c": 8.057, "beta": 106.13}, "sites": [["Rb", "4i", 0.1376, 0, 0.0611], ["Rh", "4i", 0.4928, 0, 0.7117], ["Ac", "4i", 0.1514, 0, 0.5842], ["O", "4i", 0.0076, 0, 0.2939], ["O", "4i", 0.3359, 0, 0.6275], ["O", "4i", 0.3534, 0, 0.2201]], "relaxed_in": "r²SCAN", "starting_structure": "a calculated one from the Alexandria database"}, "ground_state": {"method": "r²SCAN", "program": "dft", "energy_above_hull_meV_per_atom": 28, "magnetic_order": "antiferromagnetic"}, "notes_on_the_results": {"notes": ["It isn't an altermagnet, since a translation takes one spin's atoms to the other's, which makes the two spins' bands the same at every k-point. None of the orders that were searched is one."]}}